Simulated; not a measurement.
{"formula": "Ti2VO3(PO4)", "space_group": "P1", "property": "refractive index and optical absorption", "method": {"name": "r²SCAN+U by independent particles, moved to HSE06's gap, without excitons, local fields, phonons or spin–orbit coupling", "program": "dft", "known_error": "We have no test on magnets, and in our tests on 54 other crystals with direct gaps over 1.2 eV, it missed the refractive index measured below the gap by 3% on average."}, "notes": ["In a magnet one shift for all transitions is crude, and those within an ion's own shell, which colour many such crystals, are missing.", "HSE06 can hold up moments and open a false gap in a compound that is really a metal, as many with one d electron or a mixed valence are.", "The onsets share the error of HSE06's gap. In our tests on seven magnetic oxides of Ti or V, HSE06's gap was 0.9 to 2.2 eV wider than the measured one.", "The remaining notes are on the crystal's structure and ground state.", "In our tests on oxides, the gap in r²SCAN with a U missed measured ones by 0.5 eV on average, and was about as often too wide as too narrow.", "r²SCAN+U can choose the wrong magnetic order, or give one to a crystal that really has none.", "With a U, an order of the d orbitals can distort a crystal far more than it really does."], "caution": "The crystal's structure or ground state is in some doubt; see the notes after the results.", "structure": {"cell": {"a": 4.878, "b": 5.327, "c": 5.385, "alpha": 106.62, "beta": 97.4, "gamma": 97.36}, "sites": [["Ti", "1a", 0, 0, 0], ["Ti", "1a", 0.392, 0.568, 0.9552], ["V", "1a", 0.4057, 0.9381, 0.572], ["P", "1a", 0.8146, 0.476, 0.4774], ["O", "1a", 0.0729, 0.675, 0.6699], ["O", "1a", 0.2, 0.8309, 0.1857], ["O", "1a", 0.214, 0.2047, 0.8417], ["O", "1a", 0.6297, 0.6276, 0.3385], ["O", "1a", 0.6302, 0.8616, 0.8862], ["O", "1a", 0.6463, 0.3296, 0.6298], ["O", "1a", 0.9483, 0.289, 0.2767]], "relaxed_in": "r²SCAN+U (U = 1.4 eV on Ti and 1 eV on V)", "starting_structure": "a calculated one from the Open Quantum Materials Database"}, "values": {"refractive_index_at_long_wavelengths": 2.04, "electronic_permittivity": 4.16, "refractive_index_at_589_nm": 2.53, "refractive_index_at_589_nm_by_polarisation": {"at 27° from c": 2.17, "at 19° from b": 2.32, "at 40° from a": 3.03}, "birefringence_at_long_wavelengths": 0.172, "birefringence_at_589_nm": 0.855, "abbe_number": null, "onset_of_direct_absorption_at_1_per_μm_eV": 2.06, "onset_above_band_gap_eV": 0.01, "onset_of_direct_absorption_at_10_per_μm_eV": 2.19, "direct_absorption_at_589_nm_per_μm": 5.2, "efficiency_of_an_ideal_solar_cell_0.5_μm_thick_by_direct_absorption_percent": 21.3}, "ground_state": {"method": "r²SCAN+U", "program": "dft", "energy_above_hull_meV_per_atom": 57, "magnetic_order": "antiferromagnetic"}, "notes_on_the_results": {"notes": ["Every transition is moved up by 0.85 eV, which makes the least direct gap 2.06 eV, as in HSE06. That is also its band gap.", "The transition across r²SCAN+U's least direct gap is weak: its Kane energy 2|p|²/m is 0.03 eV, as a mean over polarisations. No transition at that point up to 3.0 eV higher has a mean Kane energy of 1 eV.", "The polarisations' onsets lie close together: their spread, from where one reaches 1 per μm to where all do, is 0.06 eV.", "Up to 9 eV, the mean ε₂, smoothed by 0.1 eV, has peaks of 2.0 at 2.5 eV, 0.99 at 3.7 eV and 3.0 at 6.3 eV.", "Light of 589 nm lies above the direct gap, so the index there is the real part of a complex one, which we haven't tested and which can change fast with the wavelength. The mean index doesn't rise from 656 nm to 486, where it is 2.24 and 2.19, so it has no Abbe number.", "Sunlight (AM1.5G) offers 13.3 mA/cm² above the band gap of 2.06 eV, of which a film 500 nm thick on a mirror, with no reflection at its front, absorbs 13.2. With only the radiative loss of a perfect absorber with that gap, a film's efficiency would be 21.3%.", "The remaining notes are on the crystal's structure and ground state.", "The crystal's relaxation began in space group Cm with 11 atoms in the primitive cell, and didn't keep that symmetry."]}, "run_times": {"this_property": ["HSE06 single point with band energies (22 atoms, 32 k-points, bands at 6 k-points, spin-polarised): 80 s on 16 vCPUs (AMD EPYC).", "r²SCAN+U single point with independent-particle optics (22 atoms, 168 k-points, 84-point k-mesh for the optics, 174 bands, k·p interpolation between the k-points, spin-polarised): 2.5 min on 16 vCPUs (AMD EPYC).", "r²SCAN+U single point with independent-particle optics (22 atoms, 168 k-points, 1 k-point for the optics, 58 empty bands, spin-polarised): 2.3 min on 16 vCPUs (AMD EPYC).", "Together these used 97 vCPU-minutes."]}}